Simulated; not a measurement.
{"formula": "ZrP2S7", "space_group": "Fddd", "property": "infrared spectrum", "method": {"name": "r²SCAN+rVV10, from the harmonic vibrations at Γ and the Born charges, with the response to a field in r²SCAN", "program": "dft", "known_error": "In our tests of r²SCAN on 200 measured infrared and Raman lines of 41 crystals, half of the frequencies were within 1.6% and nine in ten within 7%, soft ones worst, but no intensity was compared with a measurement."}, "notes": ["By symmetry, the optical modes are 14Ag + 15B1g + 15B2g + 16B3g, seen in Raman spectra alone; 14B1u + 14B2u + 15B3u, seen in infrared spectra alone; and 14Au, seen in neither.", "Only a few kinds of bond are examined in naming a mode's motion, so it may also stretch others.", "The lines are at their harmonic, transverse frequencies. Stability away from Γ wasn't calculated. Intensities are areas, averaged over directions and for a mole of the formula as it's written. A relative one has the largest as 100, and is null where symmetry forbids the line. Brackets give the direction of the field that is absorbed. Only the main shares of the kinetic energy are given.", "The remaining notes are on the crystal's structure and ground state.", "The gap in r²SCAN+rVV10 is typically 20 to 30% too narrow, by our tests."], "caution": "Some of these results are doubtful; see the notes after them.", "structure": {"origin_choice": 2, "cell": {"a": 8.622, "b": 14.912, "c": 29.794}, "sites": [["Zr", "16g", 0.125, 0.125, 0.0152], ["P", "32h", 0.1294, 0.317, 0.182], ["S", "16f", 0.125, 0.4011, 0.125], ["S", "32h", 0.0318, 0.2836, 0.4242], ["S", "32h", 0.0751, 0.0039, 0.9474], ["S", "32h", 0.0889, 0.3441, 0.732]], "relaxed_in": "r²SCAN+rVV10", "starting_structure": "a calculated one from the Materials Project"}, "values": {"infrared_active_lines": 43, "strongest_line_cm-1": 484, "its_intensity_km_per_mol": 704, "total_intensity_km_per_mol": 3379, "highest_polar_longitudinal_frequency_cm-1": 640, "lines": [{"frequency_cm-1": 42, "symmetry": "B2u (∥ b)", "relative_intensity": 0, "raman_active": false, "kinetic_energy": "S 56%, Zr 32%", "motion": "turns P₂S₇ groups"}, {"frequency_cm-1": 44, "symmetry": "B3u (∥ a)", "relative_intensity": 0, "raman_active": false, "kinetic_energy": "S 61%, Zr 26%", "motion": "turns P₂S₇ groups"}, {"frequency_cm-1": 50, "symmetry": "B3g", "relative_intensity": null, "raman_active": true, "kinetic_energy": "S 76%, P 23%", "motion": "shifts P₂S₇ groups"}, {"frequency_cm-1": 73, "symmetry": "B3g", "relative_intensity": null, "raman_active": true, "kinetic_energy": "S 80%"}, {"frequency_cm-1": 77, "symmetry": "B1u (∥ c)", "relative_intensity": 0, "raman_active": false, "kinetic_energy": "S 83%, P 15%"}, {"frequency_cm-1": 79, "symmetry": "B2g", "relative_intensity": null, "raman_active": true, "kinetic_energy": "S 78%"}, {"frequency_cm-1": 87, "symmetry": "B1g", "relative_intensity": null, "raman_active": true, "kinetic_energy": "S 80%"}, {"frequency_cm-1": 90, "symmetry": "Au", "relative_intensity": null, "raman_active": false, "kinetic_energy": "S 68%, Zr 18%"}, {"frequency_cm-1": 98, "symmetry": "Au", "relative_intensity": null, "raman_active": false, "kinetic_energy": "S 69%, Zr 22%", "motion": "bends P₂S₇ groups"}, {"frequency_cm-1": 99, "symmetry": "B2g", "relative_intensity": null, "raman_active": true, "kinetic_energy": "S 59%, Zr 24%, P 16%"}, {"frequency_cm-1": 103, "symmetry": "Ag", "relative_intensity": null, "raman_active": true, "kinetic_energy": "S 47%, Zr 39%"}, {"frequency_cm-1": 105, "symmetry": "B1u (∥ c)", "relative_intensity": 0, "raman_active": false, "kinetic_energy": "S 91%", "motion": "turns P₂S₇ groups"}, {"frequency_cm-1": 108, "symmetry": "B3g", "relative_intensity": null, "raman_active": true, "kinetic_energy": "Zr 51%, S 44%"}, {"frequency_cm-1": 110, "symmetry": "B3u (∥ a)", "relative_intensity": 0, "raman_active": false, "kinetic_energy": "S 84%", "motion": "bends P₂S₇ groups"}, {"frequency_cm-1": 118, "symmetry": "B1g", "relative_intensity": null, "raman_active": true, "kinetic_energy": "S 47%, Zr 43%"}, {"frequency_cm-1": 121, "symmetry": "B3u (∥ a)", "relative_intensity": 0, "raman_active": false, "kinetic_energy": "S 68%, P 26%", "motion": "shifts P₂S₇ groups"}, {"frequency_cm-1": 122, "symmetry": "B1g", "relative_intensity": null, "raman_active": true, "kinetic_energy": "S 89%", "motion": "turns P₂S₇ groups"}, {"frequency_cm-1": 122, "symmetry": "B2g", "relative_intensity": null, "raman_active": true, "kinetic_energy": "S 69%, Zr 20%"}, {"frequency_cm-1": 123, "symmetry": "B2g", "relative_intensity": null, "raman_active": true, "kinetic_energy": "S 58%, Zr 33%"}, {"frequency_cm-1": 127, "symmetry": "Ag", "relative_intensity": null, "raman_active": true, "kinetic_energy": "S 93%", "motion": "bends P₂S₇ groups"}, {"frequency_cm-1": 127, "symmetry": "B2u (∥ b)", "relative_intensity": 0, "raman_active": false, "kinetic_energy": "S 94%", "motion": "bends P₂S₇ groups"}, {"frequency_cm-1": 129, "symmetry": "B3u (∥ a)", "relative_intensity": 0, "raman_active": false, "kinetic_energy": "S 86%"}, {"frequency_cm-1": 131, "symmetry": "B3g", "relative_intensity": null, "raman_active": true, "kinetic_energy": "S 57%, Zr 26%, P 17%"}, {"frequency_cm-1": 146, "symmetry": "Au", "relative_intensity": null, "raman_active": false, "kinetic_energy": "S 79%, P 20%", "motion": "turns P₂S₇ groups"}, {"frequency_cm-1": 148, "symmetry": "B3g", "relative_intensity": null, "raman_active": true, "kinetic_energy": "S 82%", "motion": "bends P₂S₇ groups"}, {"frequency_cm-1": 149, "symmetry": "B1u (∥ c)", "relative_intensity": 2, "raman_active": false, "kinetic_energy": "S 86%", "motion": "bends P₂S₇ groups"}, {"frequency_cm-1": 154, "symmetry": "B1u (∥ c)", "relative_intensity": 0, "raman_active": false, "kinetic_energy": "S 76%, P 17%"}, {"frequency_cm-1": 155, "symmetry": "Ag", "relative_intensity": null, "raman_active": true, "kinetic_energy": "S 73%, P 25%"}, {"frequency_cm-1": 155, "symmetry": "B2u (∥ b)", "relative_intensity": 7, "raman_active": false, "kinetic_energy": "S 81%", "motion": "bends P₂S₇ groups"}, {"frequency_cm-1": 156, "symmetry": "Au", "relative_intensity": null, "raman_active": false, "kinetic_energy": "S 77%, P 21%"}, {"frequency_cm-1": 157, "symmetry": "B1g", "relative_intensity": null, "raman_active": true, "kinetic_energy": "S 79%"}, {"frequency_cm-1": 160, "symmetry": "B3g", "relative_intensity": null, "raman_active": true, "kinetic_energy": "S 77%"}, {"frequency_cm-1": 163, "symmetry": "B1g", "relative_intensity": null, "raman_active": true, "kinetic_energy": "S 70%, P 18%", "motion": "stretches Zr–S"}, {"frequency_cm-1": 165, "symmetry": "Ag", "relative_intensity": null, "raman_active": true, "kinetic_energy": "S 56%, Zr 32%", "motion": "stretches Zr–S"}, {"frequency_cm-1": 169, "symmetry": "Au", "relative_intensity": null, "raman_active": false, "kinetic_energy": "S 93%", "motion": "bends P₂S₇ groups"}, {"frequency_cm-1": 175, "symmetry": "B1u (∥ c)", "relative_intensity": 0, "raman_active": false, "kinetic_energy": "S 82%", "motion": "bends P₂S₇ groups"}, {"frequency_cm-1": 177, "symmetry": "B3u (∥ a)", "relative_intensity": 0, "raman_active": false, "kinetic_energy": "S 91%", "motion": "bends P₂S₇ groups"}, {"frequency_cm-1": 177, "symmetry": "B2u (∥ b)", "relative_intensity": 15, "raman_active": false, "kinetic_energy": "Zr 48%, S 46%"}, {"frequency_cm-1": 179, "symmetry": "B3u (∥ a)", "relative_intensity": 2, "raman_active": false, "kinetic_energy": "S 49%, Zr 45%", "motion": "stretches Zr–S"}, {"frequency_cm-1": 180, "symmetry": "B2u (∥ b)", "relative_intensity": 2, "raman_active": false, "kinetic_energy": "S 56%, Zr 24%, P 20%", "motion": "bends P₂S₇ groups"}, {"frequency_cm-1": 182, "symmetry": "B2g", "relative_intensity": null, "raman_active": true, "kinetic_energy": "S 58%, Zr 37%", "motion": "bends P₂S₇ groups"}, {"frequency_cm-1": 186, "symmetry": "B2g", "relative_intensity": null, "raman_active": true, "kinetic_energy": "S 86%", "motion": "bends P₂S₇ groups"}, {"frequency_cm-1": 186, "symmetry": "Ag", "relative_intensity": null, "raman_active": true, "kinetic_energy": "S 90%", "motion": "bends P₂S₇ groups"}, {"frequency_cm-1": 187, "symmetry": "B1g", "relative_intensity": null, "raman_active": true, "kinetic_energy": "S 69%, P 21%", "motion": "bends P₂S₇ groups"}, {"frequency_cm-1": 187, "symmetry": "B3g", "relative_intensity": null, "raman_active": true, "kinetic_energy": "S 71%", "motion": "bends P₂S₇ groups"}, {"frequency_cm-1": 193, "symmetry": "B2u (∥ b)", "relative_intensity": 2, "raman_active": false, "kinetic_energy": "S 75%", "motion": "bends P₂S₇ groups"}, {"frequency_cm-1": 200, "symmetry": "Au", "relative_intensity": null, "raman_active": false, "kinetic_energy": "S 93%", "motion": "bends P₂S₇ groups"}, {"frequency_cm-1": 201, "symmetry": "B3u (∥ a)", "relative_intensity": 6, "raman_active": false, "kinetic_energy": "S 43%, Zr 39%, P 18%", "motion": "stretches Zr–S"}, {"frequency_cm-1": 202, "symmetry": "B1g", "relative_intensity": null, "raman_active": true, "kinetic_energy": "S 88%", "motion": "bends P₂S₇ groups"}, {"frequency_cm-1": 203, "symmetry": "Ag", "relative_intensity": null, "raman_active": true, "kinetic_energy": "S 81%", "motion": "bends P₂S₇ groups"}, {"frequency_cm-1": 212, "symmetry": "B2u (∥ b)", "relative_intensity": 1, "raman_active": false, "kinetic_energy": "S 80%", "motion": "bends P₂S₇ groups"}, {"frequency_cm-1": 216, "symmetry": "B3g", "relative_intensity": null, "raman_active": true, "kinetic_energy": "S 64%, Zr 33%", "motion": "stretches Zr–S"}, {"frequency_cm-1": 219, "symmetry": "B1u (∥ c)", "relative_intensity": 7, "raman_active": false, "kinetic_energy": "S 62%, Zr 27%", "motion": "bends P₂S₇ groups"}, {"frequency_cm-1": 222, "symmetry": "B2g", "relative_intensity": null, "raman_active": true, "kinetic_energy": "S 75%, Zr 18%", "motion": "bends P₂S₇ groups"}, {"frequency_cm-1": 224, "symmetry": "B1g", "relative_intensity": null, "raman_active": true, "kinetic_energy": "S 87%", "motion": "bends P₂S₇ groups"}, {"frequency_cm-1": 228, "symmetry": "B3u (∥ a)", "relative_intensity": 1, "raman_active": false, "kinetic_energy": "S 94%", "motion": "bends P₂S₇ groups"}, {"frequency_cm-1": 231, "symmetry": "B2g", "relative_intensity": null, "raman_active": true, "kinetic_energy": "S 54%, Zr 31%", "motion": "bends P₂S₇ groups"}, {"frequency_cm-1": 232, "symmetry": "Ag", "relative_intensity": null, "raman_active": true, "kinetic_energy": "S 85%", "motion": "bends P₂S₇ groups"}, {"frequency_cm-1": 241, "symmetry": "B1u (∥ c)", "relative_intensity": 6, "raman_active": false, "kinetic_energy": "S 77%, P 21%", "motion": "bends P₂S₇ groups"}, {"frequency_cm-1": 242, "symmetry": "B3g", "relative_intensity": null, "raman_active": true, "kinetic_energy": "S 77%, P 21%", "motion": "bends P₂S₇ groups"}, {"frequency_cm-1": 244, "symmetry": "Au", "relative_intensity": null, "raman_active": false, "kinetic_energy": "S 57%, Zr 32%", "motion": "bends P₂S₇ groups"}, {"frequency_cm-1": 253, "symmetry": "B3u (∥ a)", "relative_intensity": 0, "raman_active": false, "kinetic_energy": "S 73%, P 22%", "motion": "bends P₂S₇ groups"}, {"frequency_cm-1": 254, "symmetry": "B1u (∥ c)", "relative_intensity": 2, "raman_active": false, "kinetic_energy": "S 83%", "motion": "bends P₂S₇ groups"}, {"frequency_cm-1": 255, "symmetry": "B1g", "relative_intensity": null, "raman_active": true, "kinetic_energy": "S 85%", "motion": "bends P₂S₇ groups"}, {"frequency_cm-1": 259, "symmetry": "B3g", "relative_intensity": null, "raman_active": true, "kinetic_energy": "S 69%, Zr 27%", "motion": "stretches Zr–S"}, {"frequency_cm-1": 260, "symmetry": "B2u (∥ b)", "relative_intensity": 32, "raman_active": false, "kinetic_energy": "S 89%", "motion": "bends P₂S₇ groups"}, {"frequency_cm-1": 263, "symmetry": "B2g", "relative_intensity": null, "raman_active": true, "kinetic_energy": "S 83%", "motion": "bends P₂S₇ groups"}, {"frequency_cm-1": 264, "symmetry": "Ag", "relative_intensity": null, "raman_active": true, "kinetic_energy": "S 87%", "motion": "bends P₂S₇ groups"}, {"frequency_cm-1": 269, "symmetry": "B3u (∥ a)", "relative_intensity": 13, "raman_active": false, "kinetic_energy": "S 86%", "motion": "bends P₂S₇ groups"}, {"frequency_cm-1": 272, "symmetry": "Au", "relative_intensity": null, "raman_active": false, "kinetic_energy": "S 75%", "motion": "bends P₂S₇ groups"}, {"frequency_cm-1": 275, "symmetry": "B2g", "relative_intensity": null, "raman_active": true, "kinetic_energy": "S 87%", "motion": "bends P₂S₇ groups"}, {"frequency_cm-1": 277, "symmetry": "B3g", "relative_intensity": null, "raman_active": true, "kinetic_energy": "S 88%", "motion": "bends P₂S₇ groups"}, {"frequency_cm-1": 280, "symmetry": "Ag", "relative_intensity": null, "raman_active": true, "kinetic_energy": "S 87%", "motion": "bends P₂S₇ groups"}, {"frequency_cm-1": 284, "symmetry": "B1g", "relative_intensity": null, "raman_active": true, "kinetic_energy": "S 90%", "motion": "bends P₂S₇ groups"}, {"frequency_cm-1": 285, "symmetry": "B2u (∥ b)", "relative_intensity": 9, "raman_active": false, "kinetic_energy": "S 70%, Zr 21%", "motion": "bends P₂S₇ groups"}, {"frequency_cm-1": 289, "symmetry": "B1u (∥ c)", "relative_intensity": 69, "raman_active": false, "kinetic_energy": "S 76%", "motion": "bends P₂S₇ groups"}, {"frequency_cm-1": 291, "symmetry": "B3g", "relative_intensity": null, "raman_active": true, "kinetic_energy": "S 87%", "motion": "bends P₂S₇ groups"}, {"frequency_cm-1": 291, "symmetry": "B3u (∥ a)", "relative_intensity": 10, "raman_active": false, "kinetic_energy": "S 78%, Zr 18%", "motion": "bends P₂S₇ groups"}, {"frequency_cm-1": 299, "symmetry": "Au", "relative_intensity": null, "raman_active": false, "kinetic_energy": "S 98%", "motion": "bends P₂S₇ groups"}, {"frequency_cm-1": 303, "symmetry": "B1u (∥ c)", "relative_intensity": 0, "raman_active": false, "kinetic_energy": "S 96%", "motion": "bends P₂S₇ groups"}, {"frequency_cm-1": 306, "symmetry": "B1g", "relative_intensity": null, "raman_active": true, "kinetic_energy": "S 94%", "motion": "bends P₂S₇ groups"}, {"frequency_cm-1": 310, "symmetry": "B2u (∥ b)", "relative_intensity": 0, "raman_active": false, "kinetic_energy": "S 81%", "motion": "bends P₂S₇ groups"}, {"frequency_cm-1": 318, "symmetry": "Ag", "relative_intensity": null, "raman_active": true, "kinetic_energy": "S 88%", "motion": "bends P₂S₇ groups"}, {"frequency_cm-1": 319, "symmetry": "B2g", "relative_intensity": null, "raman_active": true, "kinetic_energy": "S 80%, P 18%", "motion": "bends P₂S₇ groups"}, {"frequency_cm-1": 326, "symmetry": "Au", "relative_intensity": null, "raman_active": false, "kinetic_energy": "S 78%", "motion": "bends P₂S₇ groups"}, {"frequency_cm-1": 396, "symmetry": "B3u (∥ a)", "relative_intensity": 2, "raman_active": false, "kinetic_energy": "S 81%, P 19%", "motion": "stretches P–S antisymmetrically"}, {"frequency_cm-1": 397, "symmetry": "B1u (∥ c)", "relative_intensity": 42, "raman_active": false, "kinetic_energy": "S 83%, P 17%", "motion": "stretches P–S antisymmetrically"}, {"frequency_cm-1": 398, "symmetry": "B3g", "relative_intensity": null, "raman_active": true, "kinetic_energy": "S 82%, P 17%", "motion": "stretches P–S antisymmetrically"}, {"frequency_cm-1": 410, "symmetry": "B1g", "relative_intensity": null, "raman_active": true, "kinetic_energy": "S 89%", "motion": "stretches P–S"}, {"frequency_cm-1": 412, "symmetry": "B2g", "relative_intensity": null, "raman_active": true, "kinetic_energy": "S 95%", "motion": "stretches P–S symmetrically"}, {"frequency_cm-1": 417, "symmetry": "Au", "relative_intensity": null, "raman_active": false, "kinetic_energy": "S 96%", "motion": "stretches P–S symmetrically"}, {"frequency_cm-1": 417, "symmetry": "B2u (∥ b)", "relative_intensity": 0, "raman_active": false, "kinetic_energy": "S 95%", "motion": "stretches P–S symmetrically"}, {"frequency_cm-1": 417, "symmetry": "Ag", "relative_intensity": null, "raman_active": true, "kinetic_energy": "S 95%", "motion": "stretches P–S symmetrically"}, {"frequency_cm-1": 479, "symmetry": "B3u (∥ a)", "relative_intensity": 4, "raman_active": false, "kinetic_energy": "S 65%, P 35%", "motion": "stretches P–S"}, {"frequency_cm-1": 481, "symmetry": "B3g", "relative_intensity": null, "raman_active": true, "kinetic_energy": "S 63%, P 37%", "motion": "stretches P–S"}, {"frequency_cm-1": 484, "symmetry": "B1u (∥ c)", "relative_intensity": 100, "raman_active": false, "kinetic_energy": "S 62%, P 37%", "motion": "stretches P–S"}, {"frequency_cm-1": 513, "symmetry": "B1g", "relative_intensity": null, "raman_active": true, "kinetic_energy": "S 50%, P 50%", "motion": "stretches P–S"}, {"frequency_cm-1": 548, "symmetry": "B2g", "relative_intensity": null, "raman_active": true, "kinetic_energy": "P 56%, S 44%", "motion": "stretches P–S"}, {"frequency_cm-1": 550, "symmetry": "B2u (∥ b)", "relative_intensity": 2, "raman_active": false, "kinetic_energy": "P 59%, S 41%", "motion": "stretches P–S symmetrically"}, {"frequency_cm-1": 552, "symmetry": "Ag", "relative_intensity": null, "raman_active": true, "kinetic_energy": "P 58%, S 42%", "motion": "stretches P–S"}, {"frequency_cm-1": 553, "symmetry": "Au", "relative_intensity": null, "raman_active": false, "kinetic_energy": "P 60%, S 40%", "motion": "stretches P–S symmetrically"}, {"frequency_cm-1": 563, "symmetry": "B1u (∥ c)", "relative_intensity": 0, "raman_active": false, "kinetic_energy": "P 57%, S 43%", "motion": "stretches P–S antisymmetrically"}, {"frequency_cm-1": 565, "symmetry": "B1g", "relative_intensity": null, "raman_active": true, "kinetic_energy": "P 57%, S 43%", "motion": "stretches P–S antisymmetrically"}, {"frequency_cm-1": 567, "symmetry": "Au", "relative_intensity": null, "raman_active": false, "kinetic_energy": "P 59%, S 41%", "motion": "stretches P–S antisymmetrically"}, {"frequency_cm-1": 568, "symmetry": "B3g", "relative_intensity": null, "raman_active": true, "kinetic_energy": "P 57%, S 42%", "motion": "stretches P–S antisymmetrically"}, {"frequency_cm-1": 570, "symmetry": "B2g", "relative_intensity": null, "raman_active": true, "kinetic_energy": "P 60%, S 39%", "motion": "stretches P–S antisymmetrically"}, {"frequency_cm-1": 571, "symmetry": "Ag", "relative_intensity": null, "raman_active": true, "kinetic_energy": "P 62%, S 38%", "motion": "stretches P–S antisymmetrically"}, {"frequency_cm-1": 574, "symmetry": "B3u (∥ a)", "relative_intensity": 17, "raman_active": false, "kinetic_energy": "P 57%, S 42%", "motion": "stretches P–S antisymmetrically"}, {"frequency_cm-1": 575, "symmetry": "B2u (∥ b)", "relative_intensity": 0, "raman_active": false, "kinetic_energy": "P 59%, S 40%", "motion": "stretches P–S antisymmetrically"}, {"frequency_cm-1": 607, "symmetry": "B3u (∥ a)", "relative_intensity": 21, "raman_active": false, "kinetic_energy": "P 60%, S 40%", "motion": "stretches P–S antisymmetrically"}, {"frequency_cm-1": 609, "symmetry": "B1g", "relative_intensity": null, "raman_active": true, "kinetic_energy": "P 60%, S 40%", "motion": "stretches P–S antisymmetrically"}, {"frequency_cm-1": 615, "symmetry": "B3g", "relative_intensity": null, "raman_active": true, "kinetic_energy": "P 59%, S 40%", "motion": "stretches P–S antisymmetrically"}, {"frequency_cm-1": 617, "symmetry": "B1u (∥ c)", "relative_intensity": 5, "raman_active": false, "kinetic_energy": "P 59%, S 41%", "motion": "stretches P–S antisymmetrically"}, {"frequency_cm-1": 617, "symmetry": "B2u (∥ b)", "relative_intensity": 99, "raman_active": false, "kinetic_energy": "P 64%, S 36%", "motion": "stretches P–S antisymmetrically"}, {"frequency_cm-1": 620, "symmetry": "Ag", "relative_intensity": null, "raman_active": true, "kinetic_energy": "P 63%, S 36%", "motion": "stretches P–S antisymmetrically"}, {"frequency_cm-1": 631, "symmetry": "B2g", "relative_intensity": null, "raman_active": true, "kinetic_energy": "P 64%, S 35%", "motion": "stretches P–S antisymmetrically"}, {"frequency_cm-1": 636, "symmetry": "Au", "relative_intensity": null, "raman_active": false, "kinetic_energy": "P 63%, S 37%", "motion": "stretches P–S antisymmetrically"}]}, "ground_state": {"method": "r²SCAN+rVV10", "program": "dft", "energy_above_hull_meV_per_atom": 0, "magnetic_order": "none"}, "notes_on_the_results": {"notes": ["The second strongest line, at 617 cm⁻¹, is 99% as strong as the strongest, so a small error could make them change places.", "The Born charges, as means over directions and each element's atoms, are 3.51 for Zr, 2.56 for P and −1.23 for S. A line's dipole needn't follow from the mean Born charges, since their principal values run from 2.52 to 4.59 for Zr, from 1.01 to 3.79 for P and from −2.68 to −0.15 for S."]}, "run_times": {"this_property": ["r²SCAN+rVV10 finite-difference Γ-point phonons with their ground state (40 atoms, 15 k-points): 6.5 min on 16 vCPUs (AMD EPYC).", "r²SCAN DFPT permittivity and Born charges with their ground state (40 atoms, 15 k-points, further k-points of its own for the field's response): 65 s on 16 vCPUs (AMD EPYC).", "Together these used 2.0 vCPU-hours."]}}